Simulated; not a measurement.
{"kind": "the pinning of a ferroelectric domain wall by a point defect", "material": "ZnO", "phase": "wurtzite (P6₃mc), whose non-polar parent has flat hexagonal layers. That phase is assumed, and needn't be the stable one, nor switch in practice", "condition": "on its own relaxed lattice", "wall": "180° wall on (21-30), an IDB* with a kink every 2½ cells, whose step moves those kinks", "defect": "a proton bound to O, with a charge of +1", "site": "at (0.667, 0.333, 0) of the non-polar parent's cell", "method": "Plane-wave PAW DFT at 0 K, with no applied field and no zero-point energy, in our DFT code, whose builds are named with the runs below. The main method is r²SCAN+rVV10, on whose forces the structures were relaxed. The periodic cell has 216 sites and two walls, and is 29 Å long. Its vectors are held at the clean cell's, midway through a step. The defect repeats every 8.5 Å along the wall, one to 89 Å², and every energy is for that area. A uniform background balances its charge, with no correction. Its images make a charged sheet, whose field can attract a wall that is more polarisable than a domain. One wall was put at 8 places, 1.1 Å apart. At each, the defect began on its own site, wherever the switching had carried that, and its diffusion wasn't searched. Deep in a domain the defect lies 8.8 Å or more from either wall. Each time DFT relaxed it, the learned potential PET-MAD then relaxed 11 shaken copies, and DFT tried the lowest other forms that it found, and those from the wall's other places, if any. A wall's stated distance leaves out any slide or lean of under a fifth of a step. At its lowest place, the host's moves and any empty site count from a clean cell whose wall lies only about there, which can shift them by 0.1 Å or more. A climbing elastic band joins each place to the next. It began on the clean wall's path, and on another too where PET-MAD found a lower one from other orders of the moving rows. The values in r²SCAN, PBEsol, LDA and HSE06 are single points on the main method's structures, stretched to each one's own lattice, which tend to agree better than separate relaxations would. Our DFT code's energies are on a shifted 2×2×1 k-mesh, at a cutoff of 540 eV (510 in HSE06). Its search for lower electronic states was on for each of those points, which were closed shells, without spin.", "numerical_checks": "For 55 cases in AlN, GaN and ZnO, a cell of 1.5 or 2 times the area, with longer columns, changed 54 bindings by 0.012 eV on average (7% of their mean size, and 0.15 eV at most, though some under 0.04 eV rose by half or more), and one by 0.22 eV, or 46% (GaN's N vacancy with a charge of +3, which took another form in the wider cell). But the barrier through the defect, less the clean wall's, fell in 46 of the 47 that have one, on average by about 100% of its mean size, and in nine enough to change its sign. For three defects in PbTiO₃, at 2.25 times the area, those two changes were 27% and 87%. For six at HfO₂'s Pbca wall, at twice the area, they were 7% and 104%, and for a charged vacancy the second changed sign. At another of HfO₂'s (010) walls three bindings fell by 8 to 38%, most for a charged vacancy that had held the wall partway through a step. So barriers, and such bindings, hold only for the cell that is named. Other walls of fluorites, and the niobates, hadn't been compared so. In 16 cases VASP's bindings on the same structures differed by 4% on average. Three times as many shaken copies changed none of 15 defects in AlN, HfO₂ and PbTiO₃ by over 1 meV, but shakes can miss a lower form altogether. Only fluorites can have had such starts, and the method says if they did. ", "series": ["The 180° wall on (21-30), an IDB* with a kink every 2½ cells, whose step moves those kinks, in ZnO, on its own relaxed lattice, with a defect at (0.667, 0.333, 0) of the non-polar parent's cell, in a supercell of 216 sites, changing the defect"], "lab_check": "No measured barrier or binding energy was found, nor any directly measured wall energy, so those are unchecked. The main method met five of six marks on walls' structure and gap, which were set beforehand. At GaN's (10-10) wall one domain's Ga layers lie 7.5 pm along c from the other's N layers, against a measured 8 ± 1 (7% less), and the wall expands by 4.7 pm, against 0 ± 4, which is the miss (1.7% of the planes' spacing; Labat et al., doi:10.1021/acsnano.5b03857). That plane is lower than (11-20), as is seen. The gap there is unchanged within 0.4%, where luminescence suggests a fall of 0.55% (arXiv:1607.04036). That met its mark only barely, so small changes of a gap shouldn't be trusted. In GaN with 31% Sc, the steps between facing columns are 2% larger for the metals, and 15% smaller for N, than those imaged in a film that its authors modelled at that share (arXiv:2312.08645).", "frame": "The wall lies in the xy plane, with the domain A above it and B below, and a step moves it upwards, so that B grows. From the non-polar parent, A's cations are shifted against its anions towards +x, and B's towards −x, and at a 90° wall both towards +z as well. A row is a line of atoms along x.", "meanings": "The binding energy is how far the lowest of the wall's places lies below the defect deep in the domain that it prefers. It's about zero or negative for a defect that repels the wall. The highest climb is the largest rise from any place to a later one as the wall passes, where steps beyond those calculated are taken to have the clean barrier.", "binding_energy_eV": {"r²SCAN+rVV10": 0.401, "r²SCAN": 0.363, "PBEsol": 0.349, "LDA": 0.39, "HSE06": 0.33}, "energy_deep_in_B_less_that_deep_in_A_eV": {"r²SCAN+rVV10": 0.0, "r²SCAN": 0.0, "PBEsol": 0.0, "LDA": 0.0, "HSE06": -0.001}, "clean_wall's_barrier_eV": {"r²SCAN+rVV10": 0.491, "r²SCAN": 0.486, "PBEsol": 0.482, "LDA": 0.524, "HSE06": 0.486}, "barrier_of_the_step_through_the_defect_upwards_and_downwards_eV": {"r²SCAN+rVV10": [0.601, 0.602], "r²SCAN": [0.594, 0.596], "PBEsol": [0.597, 0.597], "LDA": [0.62, 0.621], "HSE06": [0.597, 0.597]}, "highest_climb_to_pass_the_defect_upwards_and_downwards_eV": {"r²SCAN+rVV10": [0.906, 0.948], "r²SCAN": [0.863, 0.909], "PBEsol": [0.842, 0.882], "LDA": [0.927, 0.966], "HSE06": [0.829, 0.883]}, "agreement": "The methods agree on the sign of the defect's binding energy to the wall, and span 18% of the largest value. The methods agree on the sign of the barrier of the step through the defect, as the mean of its two directions, less the clean wall's, and span 17% of the largest value. The methods agree on the sign of the highest climb to pass the defect, in the harder direction, less the clean wall's barrier, and span 13% of the largest value.", "as_the_wall_passes": {"states": ["defect deep in A", "wall 3.9 Å below the proton's anion", "top of band 1", "wall 2.8 Å below the proton's anion", "top of band 2", "wall 1.8 Å below the proton's anion", "top of band 3", "wall 0.7 Å below the proton's anion", "top of band 4", "wall 0.4 Å above the proton's anion", "top of band 5", "wall 1.4 Å above the proton's anion", "top of band 6", "wall 2.5 Å above the proton's anion", "top of band 7", "wall 3.5 Å above the proton's anion", "defect deep in B"], "energies_eV": {"r²SCAN+rVV10": [0.0, 0.004, 0.546, 0.054, 0.535, 0.055, 0.26, -0.365, 0.235, -0.366, 0.078, -0.401, 0.23, 0.038, 0.505, -0.016, 0.0], "r²SCAN": [0.0, 0.003, 0.545, 0.057, 0.535, 0.062, 0.288, -0.324, 0.27, -0.326, 0.111, -0.363, 0.254, 0.041, 0.5, -0.017, 0.0], "PBEsol": [0.0, 0.002, 0.533, 0.05, 0.523, 0.052, 0.268, -0.317, 0.28, -0.317, 0.121, -0.349, 0.237, 0.035, 0.494, -0.015, 0.0], "LDA": [0.0, 0.003, 0.575, 0.05, 0.564, 0.052, 0.273, -0.358, 0.262, -0.359, 0.121, -0.39, 0.243, 0.037, 0.537, -0.013, 0.0], "HSE06": [0.0, 0.002, 0.553, 0.065, 0.546, 0.077, 0.327, -0.286, 0.311, -0.286, 0.145, -0.331, 0.284, 0.046, 0.498, -0.021, -0.001]}}, "in_r²SCAN+rVV10": {"clean_wall_energy_mJ_per_m2": 209, "single_domain": {"lattice_Å": {"a": 3.226, "c": 5.195}, "change_of_polarisation_as_the_wall_passes_by_Berry_phases_µC_per_cm2": 170.3}, "deep_in_A": {"a proton bound to O": {"distances_to_the_nearest_counter_ions_Å": [0.97, 2.69], "Bader_charge": 0.53}, "furthest_move_of_a_host_atom": "Zn, by 0.78 Å"}, "deep_in_B": {"a proton bound to O": {"distances_to_the_nearest_counter_ions_Å": [0.97, 2.68], "Bader_charge": 0.53}, "furthest_move_of_a_host_atom": "Zn, by 0.78 Å"}, "at_the_lowest_of_the_wall's_places": {"a proton bound to O": {"distances_to_the_nearest_counter_ions_Å": [0.97, 2.44], "Bader_charge": 0.55}, "furthest_move_of_a_host_atom": "Zn, by 0.88 Å"}}, "from_the_last_filled_level_to_the_first_empty_one_on_the_k-mesh_deep_in_A_deep_in_B_and_at_the_lowest_place_eV": {"about": "The charged sheet bends the bands across this cell, which can narrow these by 1 eV or more, and in a squat cell its images can widen them. So they're neither the crystal's gap nor a lone defect's level.", "r²SCAN+rVV10": [1.82, 1.82, 1.79], "HSE06": [2.99, 2.99, 2.96], "with_the_walls_and_no_defect": {"r²SCAN+rVV10": 2.1, "HSE06": 3.34}}, "structure_in_r²SCAN+rVV10": {"about": "The atoms within 3.9 Å of the defect at the lowest of the wall's places, in Å from it.", "atoms": ["H 0.000 0.000 0.000", "O -0.900 0.087 0.355", "Zn 2.099 0.144 0.613", "Zn -1.529 1.414 -1.079", "Zn -1.499 -1.843 0.083", "O 1.847 1.295 -0.940", "Zn -0.634 0.703 2.288", "O 1.867 -1.723 0.104", "O 1.346 0.688 2.276", "O -0.778 0.713 -2.722", "O -0.776 -2.328 -1.656", "Zn 1.200 0.698 -2.717", "Zn 1.202 -2.334 -1.656", "O -0.779 3.141 -0.629", "O -0.786 -2.942 1.491", "Zn 1.197 3.119 -0.610", "Zn 1.250 -2.953 1.483", "Zn -1.384 -1.123 -3.103", "O 1.812 -1.131 -3.071", "O -1.273 2.489 2.615", "O -3.469 1.304 -0.987", "O -3.449 -1.743 0.078", "O -1.302 -0.507 3.639"]}, "notes_on_the_results": {"doubts": ["Deep in A the defect shifted 1 of the rows beside it by over a third of a reversal.", "Deep in B the defect shifted 1 of the rows beside it by over a third of a reversal."]}, "run_times": ["r²SCAN+rVV10 relaxation of the unit cell in our DFT code, with starts or steps proposed by the learned potential PET-MAD, and its Berry phases (4 atoms): 22 s on 8 vCPUs (AMD EPYC).", "r²SCAN+rVV10 relaxations and elastic bands of a clean wall in our DFT code, with starts or steps proposed by the learned potential PET-MAD (108 atoms): 1,025 s on 8 vCPUs (AMD EPYC).", "r²SCAN+rVV10 single points in our DFT code, with a search for lower electronic states (108 atoms): 145 s on 8 vCPUs (AMD EPYC).", "r²SCAN+rVV10 relaxations and elastic bands of the clean wall in the defect's cell, in our DFT code, with starts or steps proposed by the learned potential PET-MAD (216 atoms): 2,469 s on 32 vCPUs (AMD EPYC).", "r²SCAN+rVV10 relaxations of the defect with the wall at one place, in our DFT code, with starts or steps proposed by the learned potential PET-MAD, 10 runs (217 atoms): 351 to 2,282 s each on 16 vCPUs (AMD EPYC, Intel Xeon).", "r²SCAN+rVV10 relaxations in our DFT code, where the defect's forms at the wall's places differed, from each other's (217 atoms): 7,366 s on 16 vCPUs (Intel Xeon).", "r²SCAN+rVV10 elastic bands of one step of the wall, in our DFT code, with starts or steps proposed by the learned potential PET-MAD, 7 runs (217 atoms): 1,421 to 8,018 s each on 16 vCPUs (AMD EPYC, Intel Xeon).", "r²SCAN+rVV10 single points in our DFT code, with a search for lower electronic states, 2 runs (216 to 217 atoms): 410 to 1,050 s each on 16 vCPUs (AMD EPYC).", "r²SCAN relaxation of the unit cell in our DFT code, with starts or steps proposed by the learned potential PET-MAD, and its Berry phases (4 atoms): 23 s on 8 vCPUs (AMD EPYC).", "r²SCAN single points in our DFT code, with a search for lower electronic states, 2 runs (216 to 217 atoms): 437 to 1,909 s each on 16 vCPUs (AMD EPYC, AMD EPYC 9755).", "PBEsol relaxation of the unit cell in our DFT code, with starts or steps proposed by the learned potential PET-MAD, and its Berry phases (4 atoms): 19 s on 8 vCPUs (AMD EPYC).", "PBEsol single points in our DFT code, with a search for lower electronic states, 2 runs (216 to 217 atoms): 432 to 712 s each on 16 vCPUs (AMD EPYC, Intel Xeon).", "LDA relaxation of the unit cell in our DFT code, with starts or steps proposed by the learned potential PET-MAD, and its Berry phases (4 atoms): 22 s on 8 vCPUs (AMD EPYC).", "LDA single points in our DFT code, with a search for lower electronic states, 2 runs (216 to 217 atoms): 385 to 1,982 s each on 16 vCPUs (AMD EPYC, Intel Xeon).", "HSE06 relaxation of the unit cell in our DFT code, with starts or steps proposed by the learned potential PET-MAD (4 atoms): 25 s on 8 vCPUs (AMD EPYC).", "HSE06 single points in our DFT code, with a search for lower electronic states (216 atoms): 5,694 s on 32 vCPUs (AMD EPYC).", "HSE06 single points in our DFT code, with a search for lower electronic states (217 atoms): 394 s on one H100."]}